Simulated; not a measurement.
{"formula": "Sc4PtAg3", "space_group": "P4/mmm", "property": "optical response and colour of a metal", "method": {"name": "r²SCAN", "program": "dft", "known_error": "In our tests on 21 metals, its reflectance near 633 nm missed the measured one by 4 percentage points in the median, but by 19 to 28 in copper, TiN and AuAl₂, and in an earlier test by 38 in VN."}, "notes": ["The spectrum is that of independent particles, without local fields or spin–orbit coupling. The free electrons' damping isn't calculated, but taken as 0.1 eV. The transitions between bands are smeared by 0.1 eV, and their lifetimes, which would smooth peaks and dips, are left out.", "A reflectance is a flat surface's at normal incidence, and the colour is that of its mirror reflection in daylight. They and ε are means over polarisations. The film is free-standing and has that mean ε, and the sunlight is AM1.5G. The sphere is far smaller than the wavelength, and a value for a range is a mean over photon energy.", "r²SCAN puts the filled d bands of Ag too high, so any transitions from them begin too low, in a true metal by some tenths of an eV.", "The lowest plasmon is taken as the first energy at which ε₁ rises through zero with an ε₂ under 2, or under 5 if that zero is sharp. The strongest peak of energy loss can lie far higher. Over 8 eV ε₁ often grazes zero, so the plasmon can be many eV wide, and another zero could have counted. Its energy hasn't been tested against measurement."], "structure": {"cell": {"a": 3.369, "c": 13.627}, "sites": [["Sc", "2g", 0, 0, 0.115], ["Sc", "2g", 0, 0, 0.372], ["Pt", "1c", 0.5, 0.5, 0], ["Ag", "1d", 0.5, 0.5, 0.5], ["Ag", "2h", 0.5, 0.5, 0.2455]], "relaxed_in": "r²SCAN", "starting_structure": "a calculated one from the Alexandria database"}, "values": {"unscreened_plasma_energy_of_free_electrons_eV": 5.24, "least_unscreened_plasma_energy_over_polarisations_eV": 5.04, "polarisation_of_plasmon_and_onset": "none, as they are those of the mean ε", "lowest_plasmon_eV": 11.34, "interband_onset_eV": null, "reflectance_percent": {"450 nm": 31, "550 nm": 36, "633 nm": 49, "650 nm": 51}, "permittivity_at_633_nm": {"ε1": -3.2, "ε2": 6.5}, "interband_ε2": {"0.5 eV": 47, "0.75 eV": 20, "1 eV": 9.9, "1.25 eV": 6.8, "1.5 eV": 6.6, "2 eV": 6.0, "3 eV": 6.8, "5 eV": 7.9}, "plasmonic_quality_−ε1/ε2_at_633_nm": 0.5, "colour_CIELAB": {"L*": 68, "a*": 9, "b*": 9, "C*": 13}, "sunlight_absorbed_by_an_opaque_piece_percent": 40, "daylight_through_a_10_nm_film_percent": 54, "width_of_hyperbolic_range_eV": 0.0, "absorption_of_a_small_sphere_in_water_um2_per_um3": {"400 to 700 nm": 29, "700 to 1350 nm": 9.1}, "mean_interband_ε2_from_800_to_2500_nm": 15}, "ground_state": {"method": "r²SCAN", "program": "dft", "energy_above_hull_meV_per_atom": 34, "magnetic_order": "none"}, "notes_on_the_results": {"notes": ["The free electrons' plasma energy is 5.24 eV (5.3 across c and 5.0 along c). The mean ε₁ first rises through zero at 2.31 eV, but with an ε₂ of 6.0 that is too damped to count as a plasmon. The lowest zero that is sharp, or has little loss, is the plasmon at 11.34 eV.", "Up to 8 eV, the mean ε₂ of the transitions between bands has a local peak of 11 at 6.3 eV. It is already over 1 at 0.3 eV, the lowest energy that is looked at, so no onset is given. A clear window, in which it stays under 1 just above the plasmon, is looked for only where the plasmon lies under 5 eV.", "Between 0.5 and 5 eV, a small sphere of it in water absorbs with its most prominent peak at 2.08 eV, where its cross-section for each volume is 34 μm² per μm³ and ε is −2.0 + 6.1i. By 5 eV that cross-section has risen further, to 43. The sphere's plasmon needs ε₁ near −3.5 and a small ε₂.", "From 6.18 eV to 6.30 eV, ε₁ is negative for one polarisation and positive for another. But to count as hyperbolic it has to be larger in size than ε₂ in both, and no such range is 0.05 eV wide. Within that stretch it comes nearest at 6.26 eV, where ε is −0.52 + 11i across c and 0.54 + 9.9i along c."]}, "run_times": {"this_property": ["r²SCAN single point with independent-particle optics (8 atoms, 392 k-points, 135 bands, k·p interpolation between the k-points): 91 s on 4 vCPUs (AMD EPYC)."]}}